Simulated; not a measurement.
{"material": "amorphous Sc₀.₇Ga₀.₃O₁.₅ on Si", "family": "amorphous insulators on silicon, germanium and other cubic channels", "design": {"channel": "Si", "host": "Sc", "guest": "Ga", "share": 0.3, "nitrogen": 0}, "what": "one periodic stack of amorphous Sc₀.₇Ga₀.₃O₁.₅ and Si(001), with two interfaces", "formula": "Ga15Sc35O91Si88", "method": "A stack is periodic, with two abrupt interfaces on Si(001), and has no native oxide, interlayer, hydrogen or fixed charge. The insulator has just enough extra anions to take the electrons of the faces' cut bonds. The insulator was melted and quenched between the faces by the learned potential PET-MAD, with every mass set to 25 u, under restraints that keep the channel whole, its back bonds free of anions, the anions apart and the film unpolarised. Then r²SCAN relaxed it for up to about eight steps at one k-point, with the channel's inner planes held, and lined up the two sides by the potentials at their atoms. The insulator's edges are medians over 6 cells of the glass alone, which PET-MAD quenched and r²SCAN relaxed. They are from PBE0 with 1/ε∞ of exact exchange, in one snapshot of PET-MAD's zero-point and 300 K vibrations. The channel's edges are HSE06's at r²SCAN's lattice, with the valence edge raised as spin–orbit coupling raises r²SCAN's. The code is our DFT code, but for the channel's lattice and spin–orbit shift and the glass's ε∞, which are VASP's.", "check_against_measurements": {"summary": "This method failed its check, against internal photoemission from one group on 12 channels and photoemission from seven groups on silicon. Between channels, a change in the insulator's conduction edge over the channel's valence edge was 0.68 eV off (root mean square), where 0.5 was allowed and predicting no change gives 0.70. A change of insulator was 0.69 eV off for electrons, against 0.64, and 0.87 for holes, against 0.92. Without silica, both were about twice as far off as predicting no change. Against internal photoemission, the conduction edges of insulators other than silica lay 0.5 eV too low on silicon, on average, and 0.5 eV too high on germanium. Barriers for holes were 0.7 eV too high on average, and Al₂O₃'s and HfO₂'s on silicon 0.9 to 2.3 eV too high. Nine of the alloy channels weren't compared, SiGe among them. The channel's gap, which the barrier for electrons subtracts, is unchecked, as are the density, the permittivity and the bonds.", "properties": {}}, "caveats": ["The potential feels no long-range field, and it sets where the ions near the interface end up, and so the interface's dipole. Melting eight pairs again in r²SCAN moved their mean barriers by up to 0.7 eV, and the standard errors leave that out.", "A stack has a gap if r²SCAN gives it over 0.3 eV at its one k-point. The others are averaged in, and the mean is unsound if they are the majority.", "By our own rule, a cell is partly crystallised if its cations' strongest Bragg peak is over half a perfect crystal's. Glassy ones have 0.15 to 0.4 of it, and some lie between.", "The hybrid's gaps of these glasses can miss those of real films by about 2 eV either way. Silica's is 9.9 eV against a measured 8.9 (Afanas'ev and Stesmans, 2000)."], "against_photoemission": "This very pair wasn't compared. In the check's Sc₂O₃ on Si, the insulator's conduction edge over the channel's valence edge is 0.33 eV below one group's measured value, and the barrier for holes is 0.51 eV above what follows from that group's gap of the insulator. This design may miss by another amount.", "this_stack": {"electron_barrier_ev": 1.264, "hole_barrier_ev": 3.33, "r2scan_gap_at_one_k_point_ev": 1.255}, "mean_of_all_stacks": {"electron_barrier_ev": 1.054, "hole_barrier_ev": 3.539, "percent_with_a_gap": 80.0}, "partly_crystallised": false, "strongest_bragg_peak_of_the_cations": 0.205, "mean_atom_of_the_channel_faces": {"bonds_to_insulator_anions": 2.0, "bonds_to_insulator_cations": 0.0, "bonds_along_the_face": 0.0, "share_with_under_four_bonds": 0.0}, "largest_force_left_ev_angstrom": 0.061, "quench_ps": 14.4, "structure_from_learned_potential": {"lattice_angstrom": [[10.88, 0.0, 0.0], [0.0, 10.88, 0.0], [0.0, 0.0, 31.358]], "sites_fractional": [["Si", 0.0127, 0.0109, 0.4336], ["Si", 0.226, 0.2181, 0.4364], ["Si", 0.0268, 0.5112, 0.4353], ["Si", 0.2341, 0.7343, 0.4357], ["Si", 0.5231, 0.0188, 0.4344], ["Si", 0.7231, 0.2357, 0.4381], ["Si", 0.5315, 0.5053, 0.4322], ["Si", 0.7287, 0.725, 0.4353], ["Si", 0.126, 0.3657, 0.392], ["Si", 0.3753, 0.1222, 0.3921], ["Si", 0.1252, 0.8724, 0.3907], ["Si", 0.3791, 0.6214, 0.3942], ["Si", 0.6289, 0.3673, 0.3872], ["Si", 0.8701, 0.1273, 0.3942], ["Si", 0.6274, 0.8726, 0.3917], ["Si", 0.8774, 0.6203, 0.3933], ["Si", 0.9956, 0.2483, 0.3482], ["Si", 0.2512, 0.9985, 0.3476], ["Si", 0.9979, 0.7476, 0.3479], ["Si", 0.2516, 0.4975, 0.3491], ["Si", 0.4952, 0.248, 0.3466], ["Si", 0.7519, 0.999, 0.3483], ["Si", 0.4984, 0.7498, 0.3484], ["Si", 0.7542, 0.4987, 0.3472], ["Si", 0.125, 0.125, 0.3036], ["Si", 0.375, 0.375, 0.3036], ["Si", 0.125, 0.625, 0.3036], ["Si", 0.375, 0.875, 0.3036], ["Si", 0.625, 0.125, 0.3036], ["Si", 0.875, 0.375, 0.3036], ["Si", 0.625, 0.625, 0.3036], ["Si", 0.875, 0.875, 0.3036], ["Si", 0.0, 0.0, 0.2602], ["Si", 0.25, 0.25, 0.2602], ["Si", 0.0, 0.5, 0.2602], ["Si", 0.25, 0.75, 0.2602], ["Si", 0.5, 0.0, 0.2602], ["Si", 0.75, 0.25, 0.2602], ["Si", 0.5, 0.5, 0.2602], ["Si", 0.75, 0.75, 0.2602], ["Si", 0.125, 0.375, 0.2168], ["Si", 0.375, 0.125, 0.2168], ["Si", 0.125, 0.875, 0.2168], ["Si", 0.375, 0.625, 0.2168], ["Si", 0.625, 0.375, 0.2168], ["Si", 0.875, 0.125, 0.2168], ["Si", 0.625, 0.875, 0.2168], ["Si", 0.875, 0.625, 0.2168], ["Si", 0.0, 0.25, 0.1735], ["Si", 0.25, 0.0, 0.1735], ["Si", 0.0, 0.75, 0.1735], ["Si", 0.25, 0.5, 0.1735], ["Si", 0.5, 0.25, 0.1735], ["Si", 0.75, 0.0, 0.1735], ["Si", 0.5, 0.75, 0.1735], ["Si", 0.75, 0.5, 0.1735], ["Si", 0.125, 0.125, 0.1301], ["Si", 0.375, 0.375, 0.1301], ["Si", 0.125, 0.625, 0.1301], ["Si", 0.375, 0.875, 0.1301], ["Si", 0.625, 0.125, 0.1301], ["Si", 0.875, 0.375, 0.1301], ["Si", 0.625, 0.625, 0.1301], ["Si", 0.875, 0.875, 0.1301], ["Si", 0.9987, 0.0019, 0.0847], ["Si", 0.253, 0.2468, 0.0859], ["Si", 0.0008, 0.5, 0.085], ["Si", 0.251, 0.748, 0.0854], ["Si", 0.5032, 0.997, 0.0855], ["Si", 0.7518, 0.2487, 0.0849], ["Si", 0.4988, 0.4993, 0.0877], ["Si", 0.7526, 0.7497, 0.0864], ["Si", 0.1305, 0.3757, 0.0423], ["Si", 0.3818, 0.1214, 0.0411], ["Si", 0.1244, 0.8706, 0.0418], ["Si", 0.3795, 0.623, 0.0427], ["Si", 0.6225, 0.3757, 0.0443], ["Si", 0.872, 0.1256, 0.0381], ["Si", 0.6295, 0.873, 0.0418], ["Si", 0.8762, 0.627, 0.0412], ["Si", 0.0272, 0.2319, 0.9988], ["Si", 0.2413, 0.0065, 0.9994], ["Si", 0.9765, 0.7742, 0.9964], ["Si", 0.2762, 0.48, 0.9989], ["Si", 0.4858, 0.2702, 0.9984], ["Si", 0.762, 0.9796, 0.9938], ["Si", 0.5256, 0.7256, 0.9996], ["Si", 0.7274, 0.5176, 0.0017], ["O", 0.0374, 0.0109, 0.8924], ["O", 0.8148, 0.2045, 0.8877], ["Ga", 0.2923, 0.1462, 0.7508], ["O", 0.5576, 0.9361, 0.774], ["O", 0.575, 0.6915, 0.7233], ["O", 0.6948, 0.2095, 0.696], ["O", 0.9923, 0.9527, 0.57], ["O", 0.2888, 0.0027, 0.7858], ["Ga", 0.9174, 0.5459, 0.8486], ["O", 0.0096, 0.1859, 0.5402], ["O", 0.0121, 0.7324, 0.5337], ["Sc", 0.946, 0.5072, 0.7344], ["O", 0.7676, 0.1296, 0.597], ["Sc", 0.0755, 0.788, 0.5932], ["O", 0.9504, 0.6903, 0.6247], ["Ga", 0.6175, 0.1672, 0.5804], ["Sc", 0.6665, 0.1024, 0.8938], ["O", 0.7296, 0.8413, 0.5797], ["Ga", 0.9789, 0.7828, 0.7964], ["O", 0.3252, 0.2496, 0.7956], ["O", 0.17, 0.1352, 0.6296], ["O", 0.503, 0.176, 0.8648], ["O", 0.5709, 0.1791, 0.7852], ["Sc", 0.4888, 0.3255, 0.8128], ["O", 0.94, 0.1196, 0.6709], ["O", 0.7066, 0.0196, 0.9484], ["Sc", 0.5921, 0.5537, 0.8565], ["Sc", 0.3855, 0.3638, 0.5183], ["Sc", 0.2417, 0.4855, 0.5993], ["O", 0.1333, 0.8502, 0.651], ["Sc", 0.1349, 0.3737, 0.7932], ["O", 0.2239, 0.5244, 0.9535], ["Sc", 0.6799, 0.4408, 0.5213], ["Sc", 0.9992, 0.7849, 0.6925], ["O", 0.1249, 0.1077, 0.452], ["O", 0.3506, 0.958, 0.6291], ["O", 0.0225, 0.1937, 0.8041], ["Sc", 0.5136, 0.8756, 0.7095], ["O", 0.1458, 0.7451, 0.7934], ["Ga", 0.4903, 0.3706, 0.6118], ["Sc", 0.0876, 0.04, 0.522], ["O", 0.0789, 0.3774, 0.7303], ["O", 0.729, 0.613, 0.64], ["O", 0.6342, 0.6101, 0.4453], ["O", 0.6699, 0.696, 0.8204], ["O", 0.3787, 0.3725, 0.9866], ["O", 0.3277, 0.8604, 0.7088], ["O", 0.4403, 0.7964, 0.5547], ["O", 0.5724, 0.3234, 0.5584], ["Sc", 0.0641, 0.2775, 0.67], ["O", 0.8863, 0.7062, 0.753], ["O", 0.0119, 0.4707, 0.4852], ["O", 0.4655, 0.9327, 0.8624], ["O", 0.51, 0.0477, 0.5644], ["O", 0.5052, 0.7798, 0.6466], ["O", 0.7846, 0.4376, 0.9639], ["O", 0.4396, 0.5381, 0.6079], ["Sc", 0.0034, 0.066, 0.7548], ["O", 0.4629, 0.786, 0.9585], ["O", 0.2147, 0.4815, 0.8461], ["O", 0.3145, 0.5347, 0.5303], ["O", 0.7653, 0.4885, 0.8674], ["Ga", 0.7894, 0.0443, 0.6847], ["Sc", 0.3125, 0.7662, 0.6484], ["O", 0.9832, 0.4866, 0.7984], ["O", 0.5974, 0.5859, 0.5376], ["O", 0.4003, 0.1066, 0.7079], ["O", 0.9505, 0.7138, 0.8511], ["Sc", 0.5549, 0.6039, 0.6596], ["O", 0.529, 0.2276, 0.9501], ["O", 0.8716, 0.8786, 0.9859], ["O", 0.1951, 0.4143, 0.6558], ["O", 0.6185, 0.9943, 0.674], ["Sc", 0.2663, 0.6545, 0.8345], ["Sc", 0.1708, 0.4273, 0.9045], ["Sc", 0.132, 0.6058, 0.5165], ["Sc", 0.1479, 0.1209, 0.9246], ["O", 0.766, 0.3135, 0.4791], ["O", 0.4469, 0.6845, 0.8663], ["Sc", 0.2114, 0.0081, 0.6746], ["Sc", 0.7111, 0.6372, 0.7624], ["O", 0.4863, 0.4102, 0.8734], ["Sc", 0.3763, 0.8314, 0.9074], ["O", 0.7767, 0.7795, 0.4796], ["O", 0.217, 0.7719, 0.8817], ["O", 0.9801, 0.3157, 0.61], ["O", 0.2699, 0.4915, 0.7607], ["Ga", 0.2386, 0.8535, 0.7609], ["O", 0.8146, 0.0427, 0.745], ["O", 0.3353, 0.3196, 0.58], ["O", 0.0176, 0.2656, 0.9473], ["O", 0.0892, 0.9099, 0.73], ["O", 0.7539, 0.4742, 0.7405], ["O", 0.9668, 0.9569, 0.4799], ["O", 0.5087, 0.426, 0.4755], ["Sc", 0.974, 0.3632, 0.5415], ["O", 0.2586, 0.7758, 0.4856], ["O", 0.7385, 0.0298, 0.8387], ["O", 0.5804, 0.4168, 0.6639], ["Ga", 0.7265, 0.3742, 0.6929], ["Sc", 0.9254, 0.0891, 0.8466], ["O", 0.2616, 0.009, 0.5406], ["Ga", 0.4315, 0.2787, 0.9053], ["O", 0.3783, 0.7376, 0.7855], ["Ga", 0.7925, 0.7666, 0.6276], ["O", 0.2749, 0.2754, 0.4807], ["O", 0.9982, 0.4581, 0.8908], ["Sc", 0.8944, 0.501, 0.6183], ["O", 0.1325, 0.1172, 0.9905], ["Ga", 0.6878, 0.0536, 0.7829], ["Sc", 0.3284, 0.1097, 0.594], ["O", 0.2617, 0.2574, 0.9054], ["Sc", 0.5238, 0.8017, 0.8213], ["O", 0.5354, 0.4987, 0.7932], ["Ga", 0.205, 0.5103, 0.7047], ["O", 0.0842, 0.4947, 0.5659], ["O", 0.8233, 0.4505, 0.5616], ["O", 0.3532, 0.6064, 0.6885], ["O", 0.8864, 0.4163, 0.6761], ["O", 0.6221, 0.1256, 0.4501], ["Sc", 0.4418, 0.0624, 0.8173], ["O", 0.9704, 0.9488, 0.8062], ["O", 0.4575, 0.9495, 0.4729], ["Sc", 0.9468, 0.13, 0.6024], ["O", 0.132, 0.6221, 0.4464], ["Sc", 0.8673, 0.8455, 0.5276], ["Sc", 0.0468, 0.8178, 0.8949], ["Sc", 0.4203, 0.59, 0.7505], ["Ga", 0.4477, 0.6265, 0.5539], ["O", 0.8399, 0.8735, 0.6711], ["O", 0.4973, 0.2023, 0.6277], ["Sc", 0.5484, 0.8936, 0.5961], ["O", 0.2675, 0.9806, 0.9476], ["O", 0.6275, 0.621, 0.9839], ["O", 0.152, 0.1459, 0.7189], ["O", 0.0294, 0.74, 0.9501], ["Sc", 0.8551, 0.3659, 0.9134], ["Ga", 0.5424, 0.1508, 0.6817], ["O", 0.2283, 0.6811, 0.5978], ["O", 0.0728, 0.619, 0.7036], ["Ga", 0.3602, 0.8925, 0.5145]]}, "structure_after_r2scan": {"lattice_angstrom": [[10.88, 0.0, 0.0], [0.0, 10.88, 0.0], [0.0, 0.0, 31.358]], "sites_fractional": [["Si", 0.0112, 0.016, 0.4326], ["Si", 0.2263, 0.2221, 0.4361], ["Si", 0.0267, 0.5167, 0.4345], ["Si", 0.2322, 0.7406, 0.4351], ["Si", 0.5241, 0.0233, 0.4348], ["Si", 0.722, 0.2414, 0.4388], ["Si", 0.5296, 0.5119, 0.4317], ["Si", 0.7295, 0.7267, 0.4354], ["Si", 0.1264, 0.3694, 0.3922], ["Si", 0.3759, 0.1248, 0.3925], ["Si", 0.1234, 0.8764, 0.3904], ["Si", 0.3786, 0.6279, 0.3944], ["Si", 0.6265, 0.3709, 0.3878], ["Si", 0.8686, 0.1324, 0.3943], ["Si", 0.6274, 0.8754, 0.3925], ["Si", 0.8768, 0.6229, 0.3931], ["Si", 0.9968, 0.2501, 0.348], ["Si", 0.2521, 0.0006, 0.3475], ["Si", 0.9984, 0.7485, 0.3476], ["Si", 0.2529, 0.5002, 0.349], ["Si", 0.4961, 0.2492, 0.3465], ["Si", 0.7521, 0.0004, 0.3484], ["Si", 0.5002, 0.7525, 0.3482], ["Si", 0.7537, 0.4994, 0.3471], ["Si", 0.125, 0.125, 0.3036], ["Si", 0.375, 0.375, 0.3036], ["Si", 0.125, 0.625, 0.3036], ["Si", 0.375, 0.875, 0.3036], ["Si", 0.625, 0.125, 0.3036], ["Si", 0.875, 0.375, 0.3036], ["Si", 0.625, 0.625, 0.3036], ["Si", 0.875, 0.875, 0.3036], ["Si", 0.0, 0.0, 0.2602], ["Si", 0.25, 0.25, 0.2602], ["Si", 0.0, 0.5, 0.2602], ["Si", 0.25, 0.75, 0.2602], ["Si", 0.5, 0.0, 0.2602], ["Si", 0.75, 0.25, 0.2602], ["Si", 0.5, 0.5, 0.2602], ["Si", 0.75, 0.75, 0.2602], ["Si", 0.125, 0.375, 0.2168], ["Si", 0.375, 0.125, 0.2168], ["Si", 0.125, 0.875, 0.2168], ["Si", 0.375, 0.625, 0.2168], ["Si", 0.625, 0.375, 0.2168], ["Si", 0.875, 0.125, 0.2168], ["Si", 0.625, 0.875, 0.2168], ["Si", 0.875, 0.625, 0.2168], ["Si", 0.0, 0.25, 0.1735], ["Si", 0.25, 0.0, 0.1735], ["Si", 0.0, 0.75, 0.1735], ["Si", 0.25, 0.5, 0.1735], ["Si", 0.5, 0.25, 0.1735], ["Si", 0.75, 0.0, 0.1735], ["Si", 0.5, 0.75, 0.1735], ["Si", 0.75, 0.5, 0.1735], ["Si", 0.125, 0.125, 0.1301], ["Si", 0.375, 0.375, 0.1301], ["Si", 0.125, 0.625, 0.1301], ["Si", 0.375, 0.875, 0.1301], ["Si", 0.625, 0.125, 0.1301], ["Si", 0.875, 0.375, 0.1301], ["Si", 0.625, 0.625, 0.1301], ["Si", 0.875, 0.875, 0.1301], ["Si", 0.9978, 0.0032, 0.0848], ["Si", 0.2521, 0.2476, 0.0859], ["Si", 0.9995, 0.5019, 0.0852], ["Si", 0.2495, 0.7488, 0.0856], ["Si", 0.5019, 0.9984, 0.0855], ["Si", 0.7501, 0.2499, 0.0854], ["Si", 0.4972, 0.4997, 0.0878], ["Si", 0.7511, 0.7512, 0.0867], ["Si", 0.1293, 0.3776, 0.0426], ["Si", 0.3806, 0.123, 0.0405], ["Si", 0.1222, 0.8711, 0.0416], ["Si", 0.3772, 0.6237, 0.0428], ["Si", 0.6209, 0.376, 0.0444], ["Si", 0.8694, 0.1279, 0.0383], ["Si", 0.6267, 0.8739, 0.0421], ["Si", 0.8743, 0.6289, 0.0414], ["Si", 0.0242, 0.2358, 0.9995], ["Si", 0.2359, 0.0106, 0.0001], ["Si", 0.9725, 0.7772, 0.997], ["Si", 0.2753, 0.4802, 0.9993], ["Si", 0.4844, 0.2721, 0.998], ["Si", 0.759, 0.9814, 0.9951], ["Si", 0.5224, 0.7269, 0.0004], ["Si", 0.7235, 0.521, 0.003], ["O", 0.0265, 0.016, 0.8939], ["O", 0.803, 0.2088, 0.8909], ["Ga", 0.2809, 0.163, 0.7505], ["O", 0.5497, 0.9445, 0.7748], ["O", 0.5663, 0.6996, 0.7234], ["O", 0.6843, 0.2225, 0.6954], ["O", 0.9861, 0.9666, 0.5693], ["O", 0.2811, 0.0177, 0.7851], ["Ga", 0.9069, 0.5523, 0.849], ["O", 0.0062, 0.1991, 0.5395], ["O", 0.0063, 0.7451, 0.5345], ["Sc", 0.9373, 0.518, 0.7345], ["O", 0.7588, 0.1416, 0.5913], ["Sc", 0.0694, 0.8039, 0.5933], ["O", 0.9435, 0.7065, 0.625], ["Ga", 0.6074, 0.1796, 0.5771], ["Sc", 0.6519, 0.112, 0.8976], ["O", 0.7221, 0.8551, 0.5807], ["Ga", 0.9712, 0.7906, 0.7974], ["O", 0.3073, 0.2696, 0.7946], ["O", 0.1619, 0.1497, 0.6299], ["O", 0.49, 0.186, 0.8645], ["O", 0.5554, 0.1883, 0.7846], ["Sc", 0.4744, 0.3343, 0.8135], ["O", 0.9258, 0.1331, 0.6679], ["O", 0.6991, 0.0218, 0.9501], ["Sc", 0.5817, 0.5607, 0.8571], ["Sc", 0.3788, 0.3739, 0.5181], ["Sc", 0.2308, 0.4969, 0.5991], ["O", 0.1268, 0.865, 0.652], ["Sc", 0.1298, 0.3884, 0.7937], ["O", 0.2206, 0.5266, 0.9542], ["Sc", 0.6718, 0.457, 0.5194], ["Sc", 0.9915, 0.7984, 0.6927], ["O", 0.1235, 0.1123, 0.4515], ["O", 0.3434, 0.9726, 0.6299], ["O", 0.0089, 0.1999, 0.8074], ["Sc", 0.508, 0.8818, 0.7101], ["O", 0.139, 0.7581, 0.7947], ["Ga", 0.4822, 0.3819, 0.6108], ["Sc", 0.0827, 0.0532, 0.5205], ["O", 0.0704, 0.3887, 0.7304], ["O", 0.7214, 0.628, 0.6406], ["O", 0.6373, 0.6098, 0.4471], ["O", 0.6599, 0.702, 0.8208], ["O", 0.3789, 0.3748, 0.9847], ["O", 0.322, 0.8746, 0.7099], ["O", 0.4291, 0.8074, 0.5558], ["O", 0.5625, 0.337, 0.5569], ["Sc", 0.0504, 0.29, 0.6693], ["O", 0.8775, 0.716, 0.7539], ["O", 0.0074, 0.4799, 0.4849], ["O", 0.4534, 0.9399, 0.8636], ["O", 0.4987, 0.0584, 0.5638], ["O", 0.4973, 0.7927, 0.647], ["O", 0.7807, 0.4418, 0.9648], ["O", 0.4298, 0.5494, 0.6079], ["Sc", 0.9946, 0.0753, 0.7587], ["O", 0.458, 0.7875, 0.9592], ["O", 0.2048, 0.4905, 0.8469], ["O", 0.3031, 0.5447, 0.5306], ["O", 0.7552, 0.494, 0.868], ["Ga", 0.7804, 0.0586, 0.6861], ["Sc", 0.304, 0.7803, 0.6489], ["O", 0.9731, 0.4966, 0.7985], ["O", 0.5858, 0.5971, 0.5387], ["O", 0.3827, 0.1338, 0.7052], ["O", 0.943, 0.7195, 0.8519], ["Sc", 0.5475, 0.6158, 0.6588], ["O", 0.5272, 0.23, 0.949], ["O", 0.8694, 0.8826, 0.9854], ["O", 0.1804, 0.4294, 0.6555], ["O", 0.6086, 0.007, 0.6764], ["Sc", 0.2584, 0.6634, 0.8353], ["Sc", 0.1607, 0.4325, 0.9056], ["Sc", 0.1223, 0.6164, 0.5161], ["Sc", 0.1403, 0.1252, 0.9248], ["O", 0.7618, 0.3203, 0.4804], ["O", 0.438, 0.692, 0.8667], ["Sc", 0.2055, 0.0255, 0.6745], ["Sc", 0.703, 0.6469, 0.7626], ["O", 0.4742, 0.419, 0.874], ["Sc", 0.3673, 0.8364, 0.9093], ["O", 0.776, 0.7827, 0.4799], ["O", 0.2085, 0.7784, 0.8827], ["O", 0.9693, 0.328, 0.6087], ["O", 0.2571, 0.5089, 0.761], ["Ga", 0.2301, 0.866, 0.7613], ["O", 0.8061, 0.0586, 0.7463], ["O", 0.3267, 0.3318, 0.5805], ["O", 0.0143, 0.2707, 0.9477], ["O", 0.0787, 0.9185, 0.7322], ["O", 0.7448, 0.4855, 0.7396], ["O", 0.9627, 0.9661, 0.4794], ["O", 0.5015, 0.4352, 0.4755], ["Sc", 0.9627, 0.3744, 0.54], ["O", 0.2545, 0.7853, 0.4851], ["O", 0.7212, 0.0424, 0.84], ["O", 0.573, 0.4292, 0.6626], ["Ga", 0.7188, 0.3864, 0.6917], ["Sc", 0.9107, 0.0954, 0.8493], ["O", 0.2537, 0.0165, 0.541], ["Ga", 0.422, 0.2878, 0.9064], ["O", 0.3715, 0.7487, 0.7863], ["Ga", 0.7857, 0.7808, 0.6284], ["O", 0.2724, 0.2775, 0.4814], ["O", 0.9891, 0.463, 0.8904], ["Sc", 0.8919, 0.513, 0.6164], ["O", 0.1276, 0.1206, 0.9909], ["Ga", 0.6771, 0.0665, 0.7835], ["Sc", 0.3203, 0.1214, 0.5935], ["O", 0.2533, 0.2638, 0.9062], ["Sc", 0.516, 0.8102, 0.8228], ["O", 0.5221, 0.5066, 0.7941], ["Ga", 0.1946, 0.5234, 0.7045], ["O", 0.0711, 0.5081, 0.5666], ["O", 0.8143, 0.4661, 0.5608], ["O", 0.3429, 0.6193, 0.6888], ["O", 0.8791, 0.4283, 0.6753], ["O", 0.6228, 0.1299, 0.4513], ["Sc", 0.4338, 0.068, 0.818], ["O", 0.9561, 0.9554, 0.8083], ["O", 0.4592, 0.9563, 0.4743], ["Sc", 0.9358, 0.1412, 0.6002], ["O", 0.1307, 0.6283, 0.4465], ["Sc", 0.8629, 0.8584, 0.5268], ["Sc", 0.0378, 0.8239, 0.896], ["Sc", 0.4115, 0.6012, 0.7507], ["Ga", 0.4354, 0.6379, 0.5536], ["O", 0.8306, 0.8868, 0.6727], ["O", 0.4925, 0.2133, 0.6263], ["Sc", 0.5406, 0.9049, 0.5955], ["O", 0.2606, 0.9848, 0.948], ["O", 0.624, 0.623, 0.9843], ["O", 0.1369, 0.1553, 0.7202], ["O", 0.0241, 0.7411, 0.9504], ["Sc", 0.8469, 0.3717, 0.9139], ["Ga", 0.5317, 0.1629, 0.681], ["O", 0.2199, 0.6934, 0.5989], ["O", 0.0625, 0.6316, 0.7039], ["Ga", 0.354, 0.9031, 0.5141]]}, "definitions": "The barrier for holes is the channel's valence edge less the insulator's, and that for electrons is the insulator's conduction edge less the channel's. By our own rule, the glass's valence edge passes over one filled level for every 20 anions, which in oxides usually puts it 0.2 to 0.7 eV under the highest, and with nitrogen can put it further. Its conduction edge passes over up to as many empty levels that are spread over fewer than ten atoms.", "run_times": ["r²SCAN and HSE06 on the channel's crystal in our DFT code (8 atoms): 26 s on 16 vCPUs (Intel Xeon).", "melt, quench and vibrations of the glass with PET-MAD, 6 runs (110 atoms): 2,546 to 2,725 s each on 4 vCPUs (Intel Xeon).", "r²SCAN relaxation of the glass in our DFT code, 6 runs (110 atoms): 106 to 721 s each on 16 vCPUs (AMD EPYC, Intel Xeon).", "levels of the glass in our DFT code, once with HSE06 and twice with dielectric-dependent PBE0, 6 runs (110 atoms): 258 to 551 s each on 16 vCPUs (AMD EPYC, Intel Xeon).", "melt and quench of the insulator on the channel with PET-MAD, 10 runs (229 atoms): 503 to 1,464 s each on 16 vCPUs (AMD EPYC, Intel Xeon).", "r²SCAN relaxation of the stack in our DFT code, 10 runs (229 atoms): 102 to 337 s each on 16 vCPUs (AMD EPYC, Intel Xeon)."]}